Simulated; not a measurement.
{"step": "NH* + O* → OH* + N*", "face": "C49-TiSi₂(021)", "about": "Part of a network of reactions for the thermal atomic layer deposition of TiSi2 on itself. The slab was cut from the crystal at rev-vdW-DF2's lattice (a = 3.537, b = 13.585, c = 3.572 Å), and is 8.6 Å thick, with its lowest 56% of atoms held and Si outermost. In rev-vdW-DF2 it had the lowest surface energy, by only 0.1%, of 34 endings of 9 low-index faces that aren't polar, each in its smallest cell, at chemical potentials midway between those of the film's equilibria with its two neighbouring solids. In rev-vdW-DF2's tests of this slab with Cl, CO and an adatom, a finer k-mesh than the energies' moved an energy of adsorption by up to 0.010 eV (0.7%), a wider cell (where the site was the same) by 0.01 eV (0.8%), and more held layers by 0.04 eV (3.3%), where the percentages are of those energies' mean size. By rev-vdW-DF2's static energies this ending would take up more Si even at the film's Si-poor limit, so a lone fragment here binds to a face that would probably be partly covered. The solid TiSi2 of a cycle's reactions is the usual form, against which this one's static energy is -0.015 eV an atom in rev-vdW-DF2. The film is taken to be this form of the crystal, though it may grow in another, or be amorphous.", "method": "Plane-wave PAW DFT in our DFT code. rev-vdW-DF2 made the structures and vibrations, from starts that learned potentials proposed, and r²SCAN+rVV10, optB88-vdW and RPBE are single points on those structures. optB88-vdW is close kin to rev-vdW-DF2, so their agreement shows little, and RPBE has no dispersion, so it binds large fragments too weakly. A star marks what is adsorbed. Each fragment is alone in its cell on a clean face, where a film that grows is crowded and rough. Energies are electronic, with no zero-point energy unless they say so. The slab is Ti30Si60, with its lowest 50 atoms held, in a cell of 1.36 nm² by 22.5 Å, with a dipole correction. Its k-mesh is 2×2 shifted for structures and 3×3 for energies, which are extrapolated from a Gaussian smearing of 0.2 eV. Each energy had a search for lower electronic states. rev-vdW-DF2's also tested for a magnet, and the other methods have spin only where it found one. Wavenumbers are with the slab held still, so by the reduced mass the stretch of a bond to one of its atoms is too low, by up to about half where that atom is much the lighter. Reactants and products are each at their lowest found, and apart, from runs that aren't among those timed here. Atoms count as bonded within 1.22 times the sum of their covalent radii plus 0.1 Å, and hollows of different stacking aren't told apart.", "search": "The learned potential PET-MAD began 18 scans and 40 guesses with the bonds half made, and refined the lowest, which it also tried at 24 other places. Another learned potential climbed from 32 copies of the lowest tops. DFT tried 2 of the lowest paths, and a lower one may exist. Moves between sites and conformers are taken to be faster than the step. One calculator jumped between all these structures, which is the likely cause of any warning on its trajectory's energy.", "known_errors": ["Against 15 barriers of small molecules on Ru, Rh, Ir and NiAl, derived from measurements (three are those of functionals that match molecular beams, one of them RPBE), the mean absolute error was 0.41 eV (46% of the mean size) in rev-vdW-DF2, 0.50 (55%) in r²SCAN+rVV10, 0.35 (39%) in optB88-vdW and 0.16 (18%) in RPBE. On average rev-vdW-DF2 put the 7 from the gas 0.56 eV (77%) too low, the 5 splittings on the surface 0.29 eV (31%) too low and the 3 recombinations 0.28 eV (22%) too high. In rev-vdW-DF2, 29 differences between them of over 0.2 eV (0.87 on average) were 58% off, and 86% had the right sign. So rev-vdW-DF2 missed our pass mark (0.2 eV and 25%, with differences under 50% off and 85% right in sign). RPBE met it. Trends between faces are barely tested. No measured case had a halogen, a precursor or a large ligand, or was on Mo or a silicide.", "A random 162 steps were searched again on PET-MAD alone, about three times as hard and from another seed. In rev-vdW-DF2 its top was over 0.1 eV lower (about 14% of a typical barrier) in 24, and that much higher in 11. Only 10 of the lower ones were converged saddles that lead to the products, and those were at most 0.5 eV lower.", "As a test of the program alone, VASP made r²SCAN+rVV10 single points on the same structures for 1099 steps of smaller fragments without spin. Its barriers differed from our DFT code's by a mean 0.004 eV (0.6% of their mean size), and by at most 0.03."], "outcome": "The top is a saddle that was converged on DFT's forces, with a negative curvature along its mode. DFT relaxations from its two sides gave the structures before and after it. Those could stop at 0.05 eV/Å, so either may be a shelf and no true minimum.", "top_above_the_reactants_eV": {"rev-vdW-DF2": 1.13, "r²SCAN+rVV10": 1.09, "optB88-vdW": 1.2, "RPBE": 1.07, "range": "0.13 eV, 12% of their mean size (0.11 eV without RPBE)"}, "reaction_energy_eV": {"rev-vdW-DF2": 0.35, "r²SCAN+rVV10": 0.19, "optB88-vdW": 0.4, "RPBE": 0.29, "range": "0.21 eV, 68% of their mean size (0.21 eV without RPBE)", "signs": "agree"}, "rates": {"about": "By transition-state theory, at kT/h over the highest in free energy of the top and the two sides, with no tunnelling, diffusion or count of equivalent paths. Where two fragments meet, a constant is per site, and is to be multiplied by both coverages. The adsorbate's atoms vibrate harmonically on a rigid slab, with imaginary modes and those under 50 cm⁻¹ raised to that, which understates the entropy of what is loosely bound.", "°C": [200, 300, 400], "forward": {"rev-vdW-DF2_zero_point_change_to_the_top_eV": -0.11, "rev-vdW-DF2_prefactor_over_the_top_at_300_°C_per_s": "8.0e+12", "log10_rate_constant_per_s": {"rev-vdW-DF2": [2.0, 4.0, 5.3], "r²SCAN+rVV10": [2.5, 4.3, 5.6], "optB88-vdW": [1.3, 3.4, 4.8], "RPBE": [2.6, 4.4, 5.7], "range": [1.3, 1.0, 0.9], "range_without_RPBE": [1.2, 0.9, 0.8]}}, "backward": {"rev-vdW-DF2_zero_point_change_to_the_top_eV": -0.1, "rev-vdW-DF2_prefactor_over_the_top_at_300_°C_per_s": "3.2e+12", "log10_rate_constant_per_s": {"rev-vdW-DF2": [5.3, 6.6, 7.5], "r²SCAN+rVV10": [4.1, 5.6, 6.6], "optB88-vdW": [5.1, 6.4, 7.3], "RPBE": [5.2, 6.5, 7.4], "range": [1.2, 1.0, 0.9], "range_without_RPBE": [1.2, 1.0, 0.9]}}}, "in_rev-vdW-DF2": {"apart": {"NH*": "N to 1 Si and 2 Ti", "O*": "O to 1 Si and 2 Ti", "N*": "N to 2 Si and 2 Ti", "OH*": "O to 1 Si and 1 Ti"}, "along_the_path": {"before": {"eV_against_the_top_on_the_structures_mesh": -0.85, "parting_N1–H2_Å": 1.02, "forming_H2–O3_Å": 2.42, "bonded": "N to 1 Si and 2 Ti; O to 1 Si and 1 Ti"}, "top": {"eV_against_the_top_on_the_structures_mesh": 0.0, "parting_N1–H2_Å": 1.45, "forming_H2–O3_Å": 1.11, "bonded": "N to 1 Si and 2 Ti; O to 1 Si and 1 Ti"}, "after": {"eV_against_the_top_on_the_structures_mesh": -0.04, "parting_N1–H2_Å": 1.91, "forming_H2–O3_Å": 1.0, "bonded": "N to 1 Si and 2 Ti; O to 1 Si and 1 Ti"}}, "at_the_top": {"bonds_to_the_slab_Å": {"N1–Si(s)": [1.74], "N1–Ti(s)": [2.02, 2.17], "O3–Si(s)": [1.68], "O3–Ti(s)": [2.22]}, "own_bonds_Å": {"H2–O3": 1.11}, "bader_charge_e": -2.55, "bader_charges_e": {"N1": -1.73, "H2": 0.59, "O3": -1.41}, "work_function_eV": {"clean": 4.95, "with_it": 4.99}, "d_band_centre_of_the_bonded_atoms_when_clean_eV": 1.01, "largest_move_of_a_slab_atom_Å": 0.27, "wavenumbers_cm-1": "614i 238 291 382 495 629 768 1147 1656", "structure_Å": "N1 0.00 0.00 0.38; H2 -0.08 -1.35 0.89; O3 0.21 -2.41 0.72; Ti(s) -1.30 0.83 -0.91; Ti(s) 1.14 -1.28 -0.95; Si(s) 1.17 1.26 0.13; Si(s) -0.57 -3.38 -0.40"}}, "run_times": ["a search for a fragment's poses with the learned potential PET-MAD (92 atoms): 114 s on 16 vCPUs (AMD EPYC).", "a search for a step's saddles with the learned potential PET-MAD (93 atoms): 645 s on 16 vCPUs (Intel Xeon).", "rev-vdW-DF2 search for a saddle and its ends in our DFT code, with the learned potential PET-MAD choosing the steps (93 atoms): 627 s on 16 vCPUs (Intel Xeon).", "rev-vdW-DF2 relaxation of a slab in our DFT code (90 atoms): 52 s on 16 vCPUs (Intel Xeon).", "rev-vdW-DF2 single point on a slab in our DFT code, with a search for lower electronic states, 3 runs (90 to 93 atoms): 19 to 283 s each on 16 vCPUs (AMD EPYC).", "r²SCAN+rVV10 single point on a slab in our DFT code, with a search for lower electronic states, 2 runs (90 to 93 atoms): 239 to 448 s each on 16 vCPUs (Intel Xeon).", "optB88-vdW single point on a slab in our DFT code, with a search for lower electronic states, 2 runs (90 to 93 atoms): 46 to 86 s each on 16 vCPUs (AMD EPYC).", "RPBE single point on a slab in our DFT code, with a search for lower electronic states, 2 runs (90 to 93 atoms): 35 to 59 s each on 16 vCPUs (AMD EPYC, Intel Xeon).", "searches for saddles and their ends with a learned potential, and not DFT (93 atoms): 13 s on one shared H100.", "rev-vdW-DF2 force constants of an adsorbate by finite differences in our DFT code (93 atoms): 325 s on 16 vCPUs (Intel Xeon)."]}